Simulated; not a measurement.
{"formula": "BaPt2Bi2", "space_group": "P2_1/m", "property": "optical response and colour of a metal", "method": {"name": "r²SCAN+rVV10", "program": "dft", "known_error": "In our tests on 21 metals, its reflectance near 633 nm missed the measured one by 4 percentage points in the median, but by 19 to 28 in copper, TiN and AuAl₂, and in an earlier test by 38 in VN."}, "notes": ["The spectrum is that of independent particles, without local fields or spin–orbit coupling. The free electrons' damping isn't calculated, but taken as 0.1 eV. The transitions between bands are smeared by 0.1 eV, and their lifetimes, which would smooth peaks and dips, are left out.", "A reflectance is a flat surface's at normal incidence, and the colour is that of its mirror reflection in daylight. They and ε are means over polarisations. The film is free-standing and has that mean ε, and the sunlight is AM1.5G. The sphere is far smaller than the wavelength, and a value for a range is a mean over photon energy.", "The lowest plasmon is taken as the first energy at which ε₁ rises through zero with an ε₂ under 2, or under 5 if that zero is sharp. The strongest peak of energy loss can lie far higher. Over 8 eV ε₁ often grazes zero, so the plasmon can be many eV wide, and another zero could have counted. Its energy hasn't been tested against measurement."], "structure": {"cell": {"a": 4.999, "b": 4.86, "c": 10.697, "beta": 92.09}, "sites": [["Ba", "2e", 0.2358, 0.25, 0.2426], ["Pt", "2e", 0.2555, 0.25, 0.6239], ["Pt", "2e", 0.8236, 0.25, 0.0022], ["Bi", "2e", 0.3057, 0.25, 0.8831], ["Bi", "2e", 0.749, 0.25, 0.5022]], "relaxed_in": "r²SCAN+rVV10", "starting_structure": "a calculated one, made by putting other elements into a structure from the Materials Project or the Crystallography Open Database and relaxing it with the learned potential PET-OMat"}, "values": {"unscreened_plasma_energy_of_free_electrons_eV": 3.83, "least_unscreened_plasma_energy_over_polarisations_eV": 2.54, "polarisation_of_plasmon_and_onset": "in the direction in which the crystal conducts best", "lowest_plasmon_eV": 11.29, "interband_onset_eV": null, "reflectance_percent": {"450 nm": 40, "550 nm": 43, "633 nm": 49, "650 nm": 50}, "permittivity_at_633_nm": {"ε1": -1.1, "ε2": 12}, "interband_ε2": {"0.5 eV": 62, "0.75 eV": 36, "1 eV": 26, "1.25 eV": 20, "1.5 eV": 16, "2 eV": 12, "3 eV": 11, "5 eV": 8.3}, "plasmonic_quality_−ε1/ε2_at_633_nm": 0.09, "colour_CIELAB": {"L*": 72, "a*": 4, "b*": 4, "C*": 6}, "sunlight_absorbed_by_an_opaque_piece_percent": 45, "daylight_through_a_10_nm_film_percent": 38, "width_of_hyperbolic_range_eV": 0.0, "absorption_of_a_small_sphere_in_water_um2_per_um3": {"400 to 700 nm": 20, "700 to 1350 nm": 7.4}, "mean_interband_ε2_from_800_to_2500_nm": 29}, "ground_state": {"method": "r²SCAN+rVV10", "program": "dft", "energy_above_hull_meV_per_atom": 0, "magnetic_order": "none"}, "notes_on_the_results": {"notes": ["The free electrons' plasma energy is 3.83 eV (4.4 along b, 4.3 nearly perpendicular to the bc plane and 2.5 at 3° from c). The plasmon is given for light polarised in the direction in which the crystal conducts best. That polarisation's ε₁ first rises through zero at 2.30 eV, but with an ε₂ of 9.6 that is too damped to count as a plasmon. The lowest zero that is sharp, or has little loss, is the plasmon at 11.29 eV.", "For light polarised in the direction in which the crystal conducts best, the ε₂ of the transitions between bands is already over 1 at 0.3 eV, the lowest energy that is looked at, so no onset is given. A clear window, in which it stays under 1 just above the plasmon, is looked for only where the plasmon lies under 5 eV.", "At 633 nm, by axis, ε is −3.2 + 11i along b, −2.3 + 10i at 27° from a and 2.2 + 16i at 29° from c. Depending on the polarisation, the reflectance runs from 47 to 51%, a contrast of 4 points.", "The absorption of a small sphere of it in water has no strong, clear peak between 0.5 and 5 eV, but rises to 54 μm² per μm³ by 5 eV. The sphere's plasmon needs ε₁ near −3.5 and a small ε₂.", "From 1.45 eV to 2.45 eV, ε₁ is negative for one polarisation and positive for another, and that is the widest of several such stretches. But to count as hyperbolic it has to be larger in size than ε₂ in both, and no such range is 0.05 eV wide. Within that stretch it comes nearest at 1.68 eV, where ε is −6.7 + 12i at 18° from a and 3.1 + 15i at 20° from c."]}, "run_times": {"this_property": ["r²SCAN+rVV10 single point with independent-particle optics (10 atoms, 252 k-points, 126-point k-mesh for the optics, 180 bands, k·p interpolation between the k-points): 43 s on 16 vCPUs (AMD EPYC)."]}}